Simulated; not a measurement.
{"formula": "NbCrSi", "space_group": "Pnma", "property": "Bader charges", "method": {"name": "r²SCAN, with Bader's analysis of the density", "program": "our DFT code", "known_error": "In our tests on over 100 crystals, our DFT code's and VASP's mean charges of an element differed by 0.01 e in the median, and by about 0.3 e at most, in perchlorates, where our DFT code's match a calculation with all the electrons."}, "notes": ["A Bader charge is not an oxidation state: in a salt it's usually smaller, and in an alloy it also counts how the atoms share the space.", "Our own script averages the atoms' charges, and gives any maximum of the density on a bond between two like atoms of a non-metal or metalloid to those atoms.", "Electrons between the atoms, as in an electride, count as an atom's unless the density has a maximum there.", "The remaining notes are on the crystal's structure and ground state.", "r²SCAN can give a metal moments that are too large, or that the real one lacks, and can choose the wrong order."], "values": {"mean_charges_e": {"Nb": 0.95, "Cr": 0.4, "Si": -1.35}, "mean_basin_volumes_Å3": {"Nb": 14.9, "Cr": 11.7, "Si": 17.4}}, "structure": {"cell": {"a": 6.297, "b": 3.679, "c": 7.601}, "sites": [["Nb", "4c", 0.0348, 0.25, 0.1732], ["Cr", "4c", 0.1368, 0.25, 0.555], ["Si", "4c", 0.2583, 0.25, 0.8638]], "relaxed_in": "r²SCAN", "starting_structure": "a calculated one from the Open Quantum Materials Database"}, "ground_state": {"method": "r²SCAN", "program": "our DFT code", "energy_above_hull_meV_per_atom": 0, "magnetic_order": "antiferromagnetic"}, "run_times": {"this_property": ["Our DFT code, r²SCAN single point with Bader charges (12 atoms, 500 k-points, spin-polarised): 2.3 min on 16 vCPUs (Intel Xeon)."]}}